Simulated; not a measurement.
{"formula": "CsKTiSe3", "space_group": "C2/m", "property": "spin–orbit splittings at the band edges", "method": {"name": "r²SCAN with spin–orbit coupling", "program": "dft", "known_error": "In our tests on 11 semiconductors with no atom heavier than tellurium, r²SCAN's split-off energies were typically 5% under the measured ones (in Carrier and Wei, arXiv:cond-mat/0403409), while its gaps are usually too narrow, and its spin splittings have had only one test against measurement (Sakano et al., arXiv:1205.3005)."}, "notes": ["The bands, and so the gap, were made self-consistent with spin–orbit coupling, with no atom moved.", "The crystal has an inversion, which with time reversal keeps every level twofold, so no band's spins are split.", "The remaining notes are on the crystal's structure and ground state.", "The gap in r²SCAN+rVV10 is typically 20 to 30% too narrow, by our tests."], "structure": {"cell": {"a": 13.989, "b": 7.189, "c": 10.174, "beta": 126.28}, "sites": [["Cs", "4i", 0.1943, 0, 0.8241], ["K", "4i", 0.4167, 0, 0.6408], ["Ti", "4i", 0.123, 0, 0.1884], ["Se", "4g", 0, 0.2535, 0], ["Se", "4i", 0.1249, 0, 0.418], ["Se", "4i", 0.3133, 0, 0.254]], "relaxed_in": "r²SCAN+rVV10", "starting_structure": "a guess, made by putting other elements into another crystal's structure, and relaxing or resizing it with learned potentials"}, "values": {"r²SCAN_gap_without_the_coupling_eV": 1.41, "r²SCAN_gap_with_the_coupling_eV": 1.41, "valence_top_at": "Γ", "conduction_bottom_at": "Γ", "valence_spin_splitting_meV": 0, "valence_spin_splitting_coefficient_α_eV_Å": 0, "conduction_spin_splitting_meV": 0, "conduction_spin_splitting_coefficient_α_eV_Å": 0}, "ground_state": {"method": "r²SCAN+rVV10", "program": "dft", "energy_above_hull_meV_per_atom": 14, "magnetic_order": "none"}, "notes_on_the_results": {"notes": ["Without the coupling, neither edge is a threefold level that lies clear of the other bands, so no split-off energy is given."]}, "run_times": {"this_property": ["r²SCAN single point, 2 runs (12 atoms): 13 s (30 k-points) and 24 s (108 k-points) on 4 vCPUs (AMD EPYC).", "r²SCAN single point with band energies (12 atoms, 30 k-points, bands at 72 k-points): 13 s on 16 vCPUs (AMD EPYC).", "r²SCAN single point with band energies (12 atoms, 30 k-points, bands at 27 k-points): 22 s on 4 vCPUs (AMD EPYC).", "r²SCAN+SOC single point with band energies (12 atoms, 30 k-points, with a search for the band edges over many further k-points): 23 s on 16 vCPUs (AMD EPYC).", "Together these used 14 vCPU-minutes."]}}